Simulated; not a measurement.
{"formula": "La3MgGaSe7", "space_group": "P6_3", "property": "spin–orbit splittings at the band edges", "method": {"name": "r²SCAN with spin–orbit coupling", "program": "dft", "known_error": "In our tests on 11 semiconductors with no atom heavier than tellurium, r²SCAN's split-off energies were typically 5% under the measured ones (in Carrier and Wei, arXiv:cond-mat/0403409), while its gaps are usually too narrow, and its spin splittings have had only one test against measurement (Sakano et al., arXiv:1205.3005)."}, "notes": ["The bands, and so the gap, were made self-consistent with spin–orbit coupling, with no atom moved.", "Coordinates of k are in the reciprocal axes of the conventional cell.", "The remaining notes are on the crystal's structure and ground state.", "The gap in r²SCAN+rVV10 is typically 20 to 30% too narrow, by our tests."], "values": {"r²SCAN_gap_without_the_coupling_eV": 2.27, "r²SCAN_gap_with_the_coupling_eV": 2.17, "valence_top_at": "near k = (0.04, 0, 0)", "conduction_bottom_at": "near k = (0, 0, 0.33)", "valence_split_off_energy_eV": 0.42, "valence_spin_splitting_meV": 9, "valence_spin_splitting_coefficient_α_eV_Å": 0.18, "conduction_spin_splitting_meV": 11}, "structure": {"cell": {"a": 10.57, "c": 6.396}, "sites": [["La", "6c", 0.1498, 0.3763, 0], ["Mg", "2a", 0, 0, 0.2074], ["Ga", "2b", "1/3", "2/3", 0.5859], ["Se", "2b", "1/3", "2/3", 0.2154], ["Se", "6c", 0.092, 0.5717, 0.7295], ["Se", "6c", 0.0978, 0.241, 0.4498]], "relaxed_in": "r²SCAN+rVV10", "starting_structure": "a guess, made by putting other elements into another crystal's structure, and relaxing or resizing it with learned potentials"}, "ground_state": {"method": "r²SCAN+rVV10", "program": "dft", "energy_above_hull_meV_per_atom": 0, "magnetic_order": "none"}, "notes_on_the_results": {"notes": ["Without the coupling, the valence edge at Γ has three levels within 108 meV. With it, the second pair of levels there lies 62 meV lower than the first, and the third 463 meV lower. That fits one threefold level which the crystal field has split, with a split-off energy of 424 meV, though the levels' orbitals weren't examined.", "Without the coupling, the conduction edge isn't a threefold level that lies clear of the other bands, so it gets no split-off energy.", "Spins at the valence edge: the band's two branches lie 9.2 meV apart. The edge lies 0.029 Å⁻¹ from Γ, where time reversal makes them meet, and 1.2 meV higher than the band there. Near Γ they part by 2αk, with a linear coefficient α of 0.18 eV Å across [0 0 1] and next to nothing along it. The spins circle round the point at right angles to k, in Rashba's pattern. Their component along any one axis makes up at most 50% of their squared length, with each direction of k weighted by its splitting squared. Rashba's pattern makes up 99% of the spins' squared length, with the same weights.", "Spins at the conduction edge: the band's two branches lie 11 meV apart. The edge lies 0.164 Å⁻¹ from A, where time reversal makes them meet, and 202 meV lower than the band there. That is more than the splitting, so the edge has been moved by something else, and no linear coefficient describes it."]}, "run_times": {"this_property": ["r²SCAN single point (24 atoms, 36 k-points): 33 s on 4 vCPUs (AMD EPYC).", "r²SCAN single point (24 atoms, 96 k-points): 17 s on 16 vCPUs (AMD EPYC).", "r²SCAN single point with band energies, 2 runs (24 atoms, 36 k-points): 31 s (bands at 37 k-points) and 33 s (bands at 29 k-points) on 16 vCPUs (AMD EPYC).", "r²SCAN+SOC single point with band energies (24 atoms, 36 k-points, with a search for the band edges over many further k-points): 3.0 min on 16 vCPUs (AMD EPYC).", "Together these used 72 vCPU-minutes."]}}